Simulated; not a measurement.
{"formula": "AlGeTe3", "space_group": "P-31m", "property": "relaxed structure and formation energy", "method": {"name": "r²SCAN+rVV10", "program": "dft", "known_error": "On layered crystals in our tests, it missed measured formation enthalpies by 0.08 eV per atom and volumes by 1.9% on average. Its competing phases and elements may have used any of our builds. Put on one zero, their energies agreed within 0.13 meV per atom in nine of ten, but about one magnetic run in fifty ended in another state."}, "notes": ["A learned potential took the relaxation's first steps, and DFT finished it. No distortion of lower symmetry was looked for, except any that an order of spins or orbitals brings, so the crystal may be unstable against one.", "The values with spin–orbit coupling rest on a further run, with no atom moved. All the others leave it out.", "The hull is built from a list of measured and predicted phases of these elements, in the same method. Most of those were relaxed by a learned potential and then loosely by DFT, which in a few left the potential's cell as it was.", "The formation energy is relative to fcc Al, diamond Ge and trigonal Te.", "Our list of phases has no other structure of this formula, so none was compared.", "The gap in r²SCAN+rVV10 is typically 20 to 30% too narrow, by our tests.", "With spin–orbit coupling a gap in r²SCAN+rVV10 is usually too narrow, so it needn't be nearer the real one than the gap without."], "structure": {"cell": {"a": 6.935, "c": 7.166}, "sites": [["Al", "2c", "1/3", "2/3", 0], ["Ge", "2e", 0, 0, 0.1662], ["Te", "6k", 0.3623, 0, 0.2469]], "relaxed_in": "r²SCAN+rVV10", "before_relaxation": {"source": "a calculated one, made by putting other elements into a structure from the Materials Project or the Crystallography Open Database and relaxing it with the learned potential PET-OMat", "space_group": "P-31m", "cell": {"a": 7.005, "c": 7.765}, "sites": [["Al", "2c", "1/3", "2/3", 0], ["Ge", "2e", 0, 0, 0.1549], ["Te", "6k", 0.3643, 0, 0.2297]]}}, "values": {"formation_energy_eV_per_atom": -0.295, "energy_above_hull_meV_per_atom": 0, "cohesive_energy_eV_per_atom": 3.36, "band_gap_eV": 1.36, "gap_is_direct": false, "least_direct_gap_eV": 1.48, "density_g_per_cm3": 5.37, "volume_Å3_per_atom": 29.85, "magnetic_order": "none", "formation_energy_with_spin_orbit_eV_per_atom": -0.289, "band_gap_with_spin_orbit_eV": 1.12, "least_direct_gap_with_spin_orbit_eV": 1.21, "dimensions_of_bonding": 2, "is_polar": false, "nearest_neighbours_Å": {"Ge–Ge": 2.38, "Ge–Te": 2.58, "Al–Te": 2.84}, "neighbours": {"Al": "6 Te at 2.84 Å [AlTe₆ octahedron, angles 85 to 100°]", "Ge": "1 Ge at 2.38 Å and 3 Te at 2.58 Å [GeTe₃, with angles of 115°]", "Te": "1 Ge at 2.58 Å and 2 Al at 2.84 Å"}, "lowest_mixture_of_other_formulas": [{"formula": "GeTe", "space_group": "R-3m", "share_of_atoms": 0.4, "formation_energy_eV_per_atom": -0.069, "structure_is_from": "Alexandria"}, {"formula": "Al2Te5", "space_group": "C2/m", "share_of_atoms": 0.35, "formation_energy_eV_per_atom": -0.384, "structure_is_from": "the Materials Project"}, {"formula": "Al2Te3", "space_group": "P2_1/c", "share_of_atoms": 0.25, "formation_energy_eV_per_atom": -0.526, "structure_is_from": "the Materials Project"}], "energy_above_that_mixture_meV_per_atom": -2}, "notes_on_the_results": {"notes": ["Through its 6 Te, Al shares edges with 3 Al, and corners with 6 Ge. Through its 3 Te, Ge shares corners with 6 Al.", "The strongest bonds, judged by their lengths, form layers, and the shortest contact between those is Te–Te at 4.10 Å.", "The relaxed crystal is itself among the listed phases, one built by analogy with a form of AlSiTe₃.", "No moments survive from a start with parallel spins.", "The band gap is indirect, from a point near k = (0.06, 0.06, 0.28) to Γ. At their nearest, the two edges' k-points lie 0.27 Å⁻¹ apart. The least direct gap lies at Γ. Here k is in the reciprocal axes of the conventional cell."]}, "run_times": {"relaxation_and_ground_state": ["r²SCAN+rVV10 single point, 2 runs (10 atoms): 10 s (3×3×3 k-mesh) and 14 s (4×4×4 k-mesh, spin-polarised) on 4 vCPUs.", "r²SCAN+rVV10 relaxation, 2 runs (10 atoms): 10 s (4×4×4 k-mesh, 6 steps) and 10 s (150 k-points, 2 steps) on 4 vCPUs (AMD EPYC 9R45).", "r²SCAN+rVV10 single point with band energies, 3 runs (10 atoms, 4×4×4 k-mesh): from 8 s (bands at 21 k-points) to 13 s (bands at 35 k-points) on 4 vCPUs, summing to 32 s.", "r²SCAN+rVV10 single point with band energies (10 atoms, 4×4×4 k-mesh, bands at 60 k-points): 7 s on 16 vCPUs (AMD EPYC).", "r²SCAN+rVV10+SOC single point with band energies (10 atoms, 3×3×3 k-mesh, bands at 9 k-points): 11 s on 4 vCPUs (AMD EPYC 9R45).", "r²SCAN+rVV10+SOC single point with band energies (10 atoms, 3×3×3 k-mesh, with a search for the band edges over many further k-points): 8 s on 16 vCPUs (Intel Xeon).", "Together these used 9.8 vCPU-minutes."]}}